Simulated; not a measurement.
{"formula": "Sc3FeB7", "space_group": "Cmcm", "property": "relaxed structure and formation energy", "method": {"name": "r²SCAN", "program": "dft", "known_error": "On magnetic metals in our tests, it missed measured formation enthalpies by 0.08 eV per atom and volumes by 2% on average. Its competing phases and elements may have used one too. Put on one zero, their energies agreed within 0.13 meV per atom in nine of ten, but about one magnetic run in fifty ended in another state."}, "notes": ["A learned potential took the relaxation's first steps, and DFT finished it. No distortion of lower symmetry was looked for, except any that an order of spins or orbitals brings, so the crystal may be unstable against one.", "The hull is built from a list of measured and predicted phases of these elements, in the same method. Most of those were relaxed by a learned potential and then loosely by DFT, which in a few left the potential's cell as it was.", "In our tests the cohesive energies of 22 transition metals missed by 0.4 eV per atom on average, and a compound carries its elements' errors in proportion.", "The states at the Fermi level are averaged over about 0.1 eV.", "A label such as Sc1 counts that element's sites, in the structure's order.", "The formation energy is relative to hcp Sc (ferromagnetic in r²SCAN, unlike the real metal; the moments lower that metal by about 40 meV per Sc atom), ferromagnetic bcc Fe and α-rhombohedral B.", "Our list of phases has no other structure of this formula, so none was compared.", "r²SCAN puts the magnetic metals Cr, Fe and Co too low in energy beside many of their compounds, so one that has been made can seem unstable, most of all where that element is among its competing phases. In our tests, the formation energies of CoSb, Co₂P, Zr₂Co, HfCo₂, FeGe, FeSi and Cr₃Si lay about 0.1 to 0.2 eV per atom above measured ones, but those of Pt's alloys with Cr or Fe (CrPt₃, FePt, FePt₃ and Fe₃Pt) lay about as far below."], "caution": "Some of these results are doubtful; see the notes after them.", "structure": {"cell": {"a": 3.237, "b": 14.8, "c": 8.909}, "sites": [["Sc", "4c", 0, 0.2451, 0.25], ["Sc", "8f", 0, 0.1059, 0.5573], ["Fe", "4c", 0, 0.0513, 0.25], ["B", "4c", 0, 0.4488, 0.25], ["B", "8f", 0, 0.2721, 0.5331], ["B", "8f", 0, 0.3689, 0.652], ["B", "8f", 0, 0.4821, 0.5962]], "relaxed_in": "r²SCAN", "before_relaxation": {"source": "a calculated one from the Alexandria database", "space_group": "Cmcm", "cell": {"a": 3.241, "b": 14.826, "c": 8.925}, "sites": [["Sc", "4c", 0, 0.2451, 0.25], ["Sc", "8f", 0, 0.106, 0.5575], ["Fe", "4c", 0, 0.0511, 0.25], ["B", "4c", 0, 0.4487, 0.25], ["B", "8f", 0, 0.2721, 0.5325], ["B", "8f", 0, 0.3686, 0.6518], ["B", "8f", 0, 0.482, 0.5958]]}}, "values": {"formation_energy_eV_per_atom": -0.79, "energy_above_hull_meV_per_atom": 15, "cohesive_energy_eV_per_atom": 6.25, "band_gap_eV": 0.0, "states_at_fermi_level_per_eV_per_atom": 0.24, "unenhanced_sommerfeld_coefficient_mJ_per_K2_per_mol_of_atoms": 0.58, "density_g_per_cm3": 4.15, "volume_Å3_per_atom": 9.7, "magnetic_order": "ferromagnetic", "kind_of_order_is_decided_in_this_method": true, "net_moment_μB_per_formula_unit": 0.37, "dimensions_of_bonding": 3, "is_polar": false, "nearest_neighbours_Å": {"B–B": 1.71, "Fe–B": 2.18, "Sc–B": 2.47}, "neighbours": {"Sc1": "11 B (10 at 2.50 to 2.55 and 1 at 3.01 Å), 1 Fe at 2.87 Å and 8 Sc (4 at 3.23, 2 at 3.24 and 2 at 3.43 Å)", "Sc2": "11 B at 2.47 to 2.56 Å, 2 Fe at 2.85 and 2.89 Å and 7 Sc at 3.23 to 3.43 Å", "Fe": "10 B (4 at 2.18, 4 at 2.19 and 2 at 2.22 Å) and 5 Sc (2 at 2.85, 1 at 2.87 and 2 at 2.89 Å)", "B1": "2 B at 1.71 Å (106° apart), 2 Fe at 2.22 Å and 5 Sc (4 at 2.49 and 1 at 3.01 Å)", "B2": "3 B (1 at 1.78 and 2 at 1.84 Å) and 6 Sc at 2.47 to 2.56 Å", "B3 and B4": "3 B at 1.71 to 1.79 Å, 2 Fe at 2.18 to 2.19 Å and 4 Sc at 2.47 to 2.50 Å"}, "shortest_distances_of_other_pairs_Å": {"Fe–Fe": 3.24}, "lowest_mixture_of_other_formulas": [{"formula": "ScB2", "space_group": "P6/mmm", "share_of_atoms": 0.545, "formation_energy_eV_per_atom": -0.903, "structure_is_from": "the Materials Project"}, {"formula": "Sc2FeB6", "space_group": "Pbam", "share_of_atoms": 0.409, "formation_energy_eV_per_atom": -0.764, "structure_is_from": "OQMD"}, {"formula": "Fe", "share_of_atoms": 0.045}], "energy_above_that_mixture_meV_per_atom": 15}, "notes_on_the_results": {"notes": ["The relaxed crystal is itself among the listed phases, one built by analogy with a form of Y₃FeB₇.", "DFT often gives a metal weak moments that the real one lacks, so this one's may not be real."]}, "run_times": {"relaxation_and_ground_state": ["The learned potential PET-OMat, first guess at the structure, which DFT may not use (22 atoms): 9 s on 4 vCPUs (Intel Xeon).", "r²SCAN single point (22 atoms, 81 k-points, spin-polarised): 27 s on 4 vCPUs (AMD EPYC).", "r²SCAN single point, 15 runs: from 9 s (22 atoms, 240 k-points, light settings) to 2.5 min (44 atoms, 162 k-points, spin-polarised, light settings) on 16 vCPUs (AMD EPYC), summing to 15 min.", "r²SCAN relaxation (22 atoms, 240 k-points, spin-polarised, 6 steps): 30 s on 16 vCPUs (AMD EPYC).", "r²SCAN single point, 3 runs (spin-polarised, light settings): from 2.0 min (22 atoms, 240 k-points) to 2.2 min (44 atoms, 120 k-points) on 16 vCPUs (AMD EPYC), summing to 6.2 min.", "r²SCAN single point with band energies (22 atoms, 450 k-points, bands at 208 k-points, spin-polarised): 58 s on 16 vCPUs (AMD EPYC).", "Together these used 6.0 vCPU-hours."]}}